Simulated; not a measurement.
{"formula": "LaGd2Mg3Ir2Pt", "space_group": "Amm2", "property": "magnetic ground state among collinear orders", "method": {"name": "r²SCAN", "program": "dft", "known_error": "On compounds whose moments are Gd's in our tests, it told rightly whether a magnet has a net moment or is an antiferromagnet in 74 of 88, and gave a net moment to 14 of the 68 antiferromagnets. Its competing phases and elements may have used any of our builds. Put on one zero, their energies agreed within 0.13 meV per atom in nine of ten, but about one magnetic run in fifty ended in another state."}, "notes": ["The moments are spins alone, and a site's is that within a sphere whose radius is about 0.4 of its atom's shortest bond.", "The values with spin–orbit coupling rest on a further run, with no atom moved and the spins started along c. All the others leave it out.", "r²SCAN can choose the wrong magnetic order in a metal."], "caution": "Some of these results are doubtful; see the notes after them.", "structure": {"cell": {"a": 4.076, "b": 12.758, "c": 7.45}, "sites": [["La", "2a", 0, 0, 0], ["Gd", "4d", 0, 0.2078, 0.371], ["Mg", "2b", 0.5, 0, 0.3394], ["Mg", "4e", 0.5, 0.1233, 0.6967], ["Ir", "4e", 0.5, 0.1692, 0.0764], ["Pt", "2a", 0, 0, 0.5713]], "relaxed_in": "r²SCAN", "starting_structure": "a calculated one from the Open Quantum Materials Database"}, "values": {"magnetic_order": "antiferromagnetic", "kind_of_order_is_decided_in_this_method": true, "net_moment_μB_per_formula_unit": 0.0, "site_moments_μB": {"Gd": [7.09, -7.09]}, "with_spin_orbit": {"sizes_of_spin_moments_μB": {"Gd": 7.07}}, "without_it_on_the_same_k_points": {"sizes_of_spin_moments_μB": {"Gd": 7.1}}, "list_of_orders": [{"order": "the ground state's order (spins opposed in all of the Gd–Gd pairs at 3.88 Å, all at 4.08 Å and none at 5.30 Å)", "energy_meV_per_magnetic_atom": -4.3}, {"order": "spins opposed in all of the Gd–Gd pairs at 3.88 Å, all at 4.08 Å and all at 5.30 Å", "energy_meV_per_magnetic_atom": -0.7}, {"order": "spins opposed in none of the Gd–Gd pairs at 3.88 Å, none at 4.08 Å and all at 5.30 Å", "energy_meV_per_magnetic_atom": -0.2}, {"order": "parallel spins", "energy_meV_per_magnetic_atom": 0}]}, "ground_state": {"method": "r²SCAN", "program": "dft", "energy_above_hull_meV_per_atom": 0}, "notes_on_the_results": {"notes": ["By their coarse meshes of k-points, the list's energies can be several meV off.", "Spins are opposed in all of the Gd–Gd pairs at 3.88 Å and in all at 4.08 Å. The spins form alternating (102) layers, 2.7 Å apart.", "This is the lowest state found from eight collinear starts. The list's distances and energies, per Gd, are from rougher runs with fewer k-points, on the structure relaxed from parallel spins. With the full k-points, and relaxed only where that promised a gain, this state lies 4.8 meV per Gd below parallel spins. Relaxing this order promised next to no gain, so its structure is the one to which the parallel start relaxed. The list leaves out further states, from +3.9 up."]}}